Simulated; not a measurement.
{"material": "amorphous SiO₂/largely crystalline HfO₂ with an oxide layer of 50% Lu and 50% Mo", "family": "dipole layers between amorphous silica and largely crystalline hafnia", "design": {"dopant": "Lu", "codopant": "Mo", "share": 50}, "added_cations_1e14_per_cm2": {"Lu": 3.63, "Mo": 3.63}, "method": "Learned potentials made this structure. NEP89 quenched the two films, and PET-MAD relaxed them, and then, with every mass set to 25 u, melted the middle of the stack at 5000 K, held it at 3200 K for 4.5 ps, cooled it to 1400 K in 9 ps and then to 100 K, and relaxed it. r²SCAN at 500 eV (PAW, Γ point, dipole correction) then relaxed it for up to 12 steps, towards 0.12 eV/Å. Atoms tagged 0 stayed where the potentials put them, and those tagged 2 moved as one body. The undoped stacks' and crystalline oxides' values were calculated beforehand in the DFT code, with the same PAW files. A threshold shift is the vacuum step of a blank, which is the same stack with a layer of HfO₂, less this stack's.", "check_against_measurements": "This method missed its check: for six elements, differences between mean shifts were 0.32 V off, where 0.25 was allowed and predicting no change gives 0.44. That supports a large change's direction, and not its size. The other quantities are unchecked. No measured shift was compared for Lu. No measured shift was compared for Mo.", "limits": "There is no silicon channel, gate metal or fixed charge, and the layer was put at the interface by hand. The potentials have no explicit long-range electrostatics. PET-MAD's energies favour large dipoles more than r²SCAN's do, so it probably exaggerates differences between layers. The slab's free faces can set its gap. The melt's height is fixed by an assumed volume for each oxide, which the added thickness mostly repeats.", "note": "This is one small glass. Its step scatters from glass to glass by 0.6 to 1.2 V, depending on the layer, so only the mean of many is a prediction. A state's shares are as the DFT code divides it among the atoms, and another division would give other shares.", "zero_of_the_shifts": "The blank only adds HfO₂ to HfO₂, which should shift nothing, yet its vacuum step lies 0.26 ± 0.05 V from that of the stack with no layer, for an unknown cause. So the zero of these shifts is unsure by about that much, and those from the blank were mostly more negative than the measured ones. This layer's mean shift is negative from the blank and positive from the stack with no layer, so the calculation doesn't show which way it moves a threshold.", "threshold_shift_of_all_cells_V": {"mean": -0.122, "standard_error": 0.081, "cells": 127, "mean_from_the_stack_with_no_layer": 0.147}, "r2SCAN": {"vacuum_step_hafnia_less_silica_eV": -1.176, "slab_gap_eV": 2.615, "highest_filled_state_shares": {"Si": 0.0, "O": 0.94, "Hf": 0.05, "Lu": 0.01, "Mo": 0.0}, "lowest_empty_state_shares": {"Si": 0.01, "O": 0.39, "Hf": 0.02, "Lu": 0.02, "Mo": 0.57}, "threshold_shift_V": -0.243, "largest_force_left_eV_per_angstrom": 0.065, "dopants": {"Lu": {"effective_coordination_number": 5.27, "oxygen_bond_angstrom": 2.188, "share_of_its_oxygens_on_Si": 0.19, "share_of_its_oxygens_on_Hf": 0.71}, "Mo": {"effective_coordination_number": 3.8, "oxygen_bond_angstrom": 1.78, "share_of_its_oxygens_on_Si": 0.29, "share_of_its_oxygens_on_Hf": 0.24}}, "Si_O_Si_bridges": 43, "oxygens_on_one_Si": 10, "O_O_bonds": 0}, "structure_from_the_learned_potentials": {"cell_angstrom": [10.5, 10.5, 30.0], "elements": "Si O O Si Si Si Si O O Si Si O Si O O O O O O Si O O Si O O O O Si O Si O Si O O O O O O Si O O O Si O Si O Si Si O Si O Si Si O O Si O O O O O O O Si O Si O O O O O O O O O Hf Hf Hf O O O Hf O Hf O Hf O Hf Hf Hf O O O Hf O O Hf Hf O O Hf Hf O O O Hf O O Hf O O Hf O O O O O Hf Hf O O Hf O O Hf O O Hf Hf O O O O O O O O O O O Hf O O O O O O Lu O Mo Lu O O O Mo O Mo O O O O Mo O Lu O O O O Lu O", "tags": "00011000001101010111011001100101111101110100111110001101111001001010101012121222221222212211211211212121112211121121212211221222211121121121112211111111111111111111111111", "positions_angstrom": [[0.76, 0.581, 5.935], [4.452, 4.374, 8.101], [8.65, 3.185, 6.824], [4.382, 3.377, 11.922], [9.794, 4.732, 10.572], [4.683, 7.5, 6.634], [5.706, 1.906, 6.027], [0.191, 9.733, 6.641], [2.17, 0.05, 5.282], [8.631, 1.666, 6.235], [6.117, 7.034, 10.568], [4.532, 6.955, 10.285], [9.533, 9.768, 7.784], [1.172, 9.464, 17.275], [4.379, 6.017, 6.021], [8.445, 4.433, 11.414], [1.183, 1.844, 6.86], [1.638, 0.392, 10.988], [8.052, 1.64, 13.484], [8.109, 0.485, 12.427], [5.341, 3.475, 5.762], [5.687, 10.098, 9.292], [6.977, 4.517, 12.116], [3.704, 10.429, 7.537], [3.813, 7.754, 7.99], [4.227, 10.054, 11.456], [10.405, 6.242, 10.703], [9.352, 4.511, 7.428], [2.787, 3.875, 6.124], [1.653, 6.406, 14.083], [4.206, 8.718, 5.644], [9.887, 6.012, 16.177], [10.268, 10.022, 9.217], [0.251, 6.466, 14.871], [5.68, 5.634, 15.702], [6.398, 8.48, 11.21], [7.197, 1.58, 5.484], [8.795, 1.89, 16.532], [3.212, 4.345, 9.176], [6.403, 5.956, 11.692], [8.646, 0.603, 7.477], [3.601, 4.132, 10.721], [1.56, 3.396, 7.071], [2.054, 3.38, 8.617], [3.233, 7.176, 9.369], [1.842, 4.773, 13.833], [0.894, 7.44, 11.208], [3.212, 0.782, 11.083], [2.048, 7.954, 10.156], [7.62, 7.162, 7.783], [9.89, 1.242, 5.242], [4.726, 0.668, 8.567], [5.772, 9.92, 10.908], [3.576, 1.979, 12.13], [8.622, 8.436, 7.78], [0.134, 10.231, 10.783], [7.08, 6.805, 9.276], [3.787, 1.384, 9.67], [5.948, 3.371, 11.518], [9.582, 4.357, 9.024], [0.354, 4.46, 6.792], [0.043, 8.773, 11.488], [4.675, 0.869, 5.307], [4.265, 4.461, 6.476], [9.48, 0.59, 11.529], [3.661, 10.243, 5.912], [2.494, 5.781, 9.076], [8.454, 5.859, 7.199], [1.594, 6.997, 12.591], [5.608, 1.663, 7.644], [6.793, 0.525, 11.465], [6.298, 7.531, 6.896], [10.404, 3.351, 19.347], [6.633, 1.512, 24.756], [7.881, 1.197, 20.534], [5.195, 1.511, 23.23], [3.965, 3.002, 20.511], [10.45, 5.007, 23.226], [6.307, 10.26, 22.944], [9.078, 5.005, 24.694], [3.781, 6.767, 22.751], [10.445, 1.511, 23.227], [0.419, 3.732, 11.3], [5.193, 8.512, 23.236], [3.779, 10.264, 22.748], [7.78, 10.26, 24.328], [9.04, 3.251, 22.743], [1.065, 8.19, 19.051], [7.783, 6.759, 24.329], [7.784, 3.256, 24.326], [0.962, 10.339, 19.688], [8.007, 3.764, 18.704], [3.822, 8.516, 24.708], [9.649, 3.46, 17.511], [2.712, 8.482, 20.157], [9.033, 6.761, 22.744], [9.523, 10.27, 20.532], [6.446, 10.276, 20.514], [1.381, 8.512, 24.755], [5.33, 3.071, 18.944], [2.53, 6.761, 24.333], [8.87, 3.309, 20.652], [6.316, 3.259, 22.935], [9.179, 10.067, 18.398], [4.433, 5.987, 18.762], [1.327, 1.913, 19.432], [1.067, 3.259, 22.935], [6.639, 5.007, 24.756], [6.3, 4.876, 19.339], [3.413, 4.357, 16.261], [9.791, 7.229, 18.991], [2.532, 3.259, 24.33], [10.289, 1.618, 21.093], [3.314, 1.118, 18.859], [1.06, 6.761, 22.942], [7.892, 8.872, 20.421], [1.058, 10.262, 22.942], [8.797, 6.682, 20.633], [2.528, 10.262, 24.332], [9.074, 8.511, 24.699], [2.156, 7.321, 17.472], [3.814, 6.86, 20.526], [3.823, 1.512, 24.705], [3.788, 3.258, 22.747], [2.521, 5.369, 18.034], [6.308, 6.762, 22.945], [1.387, 5.008, 24.756], [10.444, 8.512, 23.228], [5.199, 5.008, 23.232], [7.477, 4.862, 20.952], [2.003, 6.227, 19.791], [9.973, 5.075, 21.135], [9.03, 10.262, 22.742], [4.809, 4.918, 21.02], [2.569, 3.646, 19.151], [6.634, 8.51, 24.759], [10.343, 8.435, 21.119], [8.205, 7.024, 14.057], [1.381, 1.514, 24.757], [5.05, 1.281, 21.094], [10.108, 0.302, 16.823], [3.924, 9.698, 16.516], [3.827, 5.01, 24.701], [9.073, 1.506, 24.701], [6.875, 4.374, 13.702], [6.978, 8.829, 15.979], [0.476, 5.179, 17.185], [4.978, 1.275, 17.673], [5.077, 8.625, 21.075], [8.24, 8.563, 14.76], [7.856, 3.025, 14.917], [1.853, 9.644, 14.758], [5.688, 2.773, 15.827], [7.206, 6.654, 19.138], [2.516, 8.782, 16.051], [9.667, 9.654, 15.26], [0.74, 3.469, 13.124], [0.692, 1.916, 17.41], [7.944, 9.56, 13.23], [1.24, 1.93, 13.58], [9.064, 7.362, 16.53], [4.839, 4.27, 15.189], [2.413, 1.84, 21.124], [3.196, 10.4, 20.698], [4.254, 4.108, 13.398], [9.756, 3.722, 13.92], [8.845, 4.737, 16.091], [2.805, 7.144, 14.954], [7.83, 8.347, 18.029], [6.084, 10.262, 18.604]]}, "structure_after_r2SCAN": {"cell_angstrom": [10.5, 10.5, 30.0], "elements": "Si O O Si Si Si Si O O Si Si O Si O O O O O O Si O O Si O O O O Si O Si O Si O O O O O O Si O O O Si O Si O Si Si O Si O Si Si O O Si O O O O O O O Si O Si O O O O O O O O O Hf Hf Hf O O O Hf O Hf O Hf O Hf Hf Hf O O O Hf O O Hf Hf O O Hf Hf O O O Hf O O Hf O O Hf O O O O O Hf Hf O O Hf O O Hf O O Hf Hf O O O O O O O O O O O Hf O O O O O O Lu O Mo Lu O O O Mo O Mo O O O O Mo O Lu O O O O Lu O", "tags": "00011000001101010111011001100101111101110100111110001101111001001010101012121222221222212211211211212121112211121121212211221222211121121121112211111111111111111111111111", "positions_angstrom": [[0.76, 0.581, 5.935], [4.452, 4.374, 8.101], [8.65, 3.185, 6.824], [4.484, 3.403, 11.913], [9.878, 4.738, 10.548], [4.683, 7.5, 6.634], [5.706, 1.906, 6.027], [0.191, 9.733, 6.641], [2.17, 0.05, 5.282], [8.631, 1.666, 6.235], [6.14, 7.037, 10.584], [4.554, 6.959, 10.292], [9.533, 9.768, 7.784], [1.778, 9.447, 17.05], [4.379, 6.017, 6.021], [8.534, 4.436, 11.385], [1.183, 1.844, 6.86], [1.686, 0.409, 10.97], [8.222, 1.738, 13.404], [8.213, 0.525, 12.407], [5.341, 3.475, 5.762], [5.69, 10.114, 9.318], [7.074, 4.501, 12.076], [3.704, 10.429, 7.537], [3.813, 7.754, 7.99], [4.28, 10.119, 11.505], [10.457, 6.257, 10.681], [9.352, 4.511, 7.428], [2.787, 3.875, 6.124], [2.054, 6.34, 13.906], [4.206, 8.718, 5.644], [10.42, 6.044, 16.136], [10.302, 9.988, 9.204], [0.753, 6.498, 14.822], [6.042, 5.803, 15.567], [6.407, 8.483, 11.234], [7.197, 1.58, 5.484], [9.429, 1.918, 16.317], [3.224, 4.334, 9.184], [6.452, 5.932, 11.683], [8.646, 0.603, 7.477], [3.684, 4.146, 10.714], [1.56, 3.396, 7.071], [2.054, 3.38, 8.617], [3.259, 7.173, 9.369], [2.128, 4.694, 13.659], [0.971, 7.445, 11.163], [3.249, 0.819, 11.102], [2.067, 8.003, 10.074], [7.62, 7.162, 7.783], [9.89, 1.242, 5.242], [4.726, 0.668, 8.567], [5.813, 9.939, 10.937], [3.576, 2.055, 12.133], [8.622, 8.436, 7.78], [0.197, 10.219, 10.763], [7.088, 6.82, 9.279], [3.816, 1.406, 9.678], [6.047, 3.346, 11.484], [9.582, 4.357, 9.024], [0.354, 4.46, 6.792], [0.133, 8.774, 11.506], [4.675, 0.869, 5.307], [4.265, 4.461, 6.476], [9.544, 0.602, 11.461], [3.661, 10.243, 5.912], [2.512, 5.775, 9.112], [8.454, 5.859, 7.199], [1.811, 6.936, 12.435], [5.608, 1.663, 7.644], [6.852, 0.518, 11.505], [6.298, 7.531, 6.896], [11.088, 3.353, 19.188], [7.374, 1.567, 24.612], [8.613, 1.256, 20.422], [5.936, 1.566, 23.086], [4.657, 3.064, 20.403], [11.191, 5.062, 23.082], [7.048, 10.315, 22.799], [9.818, 5.06, 24.55], [4.522, 6.822, 22.606], [11.186, 1.566, 23.083], [0.538, 3.717, 11.171], [5.933, 8.568, 23.091], [4.52, 10.319, 22.603], [8.521, 10.315, 24.184], [9.78, 3.306, 22.598], [1.786, 8.272, 18.861], [8.524, 6.814, 24.184], [8.524, 3.311, 24.182], [1.71, 10.357, 19.544], [8.681, 3.774, 18.586], [4.562, 8.571, 24.564], [10.29, 3.448, 17.375], [3.646, 8.578, 19.602], [9.774, 6.816, 22.599], [10.258, 10.314, 20.383], [7.17, 10.346, 20.406], [2.122, 8.566, 24.611], [6.028, 3.129, 18.846], [3.271, 6.816, 24.188], [9.585, 3.331, 20.517], [7.057, 3.314, 22.79], [9.889, 10.152, 18.243], [5.078, 5.993, 18.61], [2.04, 1.947, 19.273], [1.807, 3.314, 22.791], [7.379, 5.062, 24.611], [7.012, 4.928, 19.238], [3.901, 4.377, 16.189], [10.499, 7.301, 18.856], [3.273, 3.314, 24.185], [11.029, 1.651, 20.947], [4.032, 1.176, 18.696], [1.8, 6.816, 22.798], [8.618, 8.944, 20.3], [1.798, 10.317, 22.797], [9.545, 6.707, 20.493], [3.269, 10.317, 24.188], [9.814, 8.566, 24.554], [2.744, 7.276, 17.249], [4.535, 6.945, 20.336], [4.564, 1.566, 24.56], [4.529, 3.312, 22.602], [3.142, 5.405, 17.947], [7.049, 6.817, 22.8], [2.127, 5.063, 24.611], [11.185, 8.567, 23.084], [5.94, 5.063, 23.087], [8.209, 4.888, 20.828], [2.699, 6.349, 19.708], [10.715, 5.116, 20.979], [9.77, 10.317, 22.597], [5.545, 4.989, 20.881], [3.244, 3.694, 19.062], [7.374, 8.565, 24.614], [11.107, 8.496, 20.973], [8.713, 7.07, 13.939], [2.122, 1.569, 24.612], [5.769, 1.34, 20.948], [10.756, 0.313, 16.609], [4.527, 9.485, 16.196], [4.568, 5.065, 24.556], [9.814, 1.561, 24.556], [7.062, 4.361, 13.674], [7.491, 8.802, 15.972], [1.029, 5.197, 17.109], [5.725, 1.405, 17.587], [5.791, 8.706, 20.949], [8.686, 8.593, 14.683], [8.295, 3.114, 14.875], [2.394, 9.592, 14.521], [6.218, 2.917, 15.817], [7.883, 6.714, 19.057], [3.075, 8.676, 15.779], [10.14, 9.659, 15.079], [0.927, 3.467, 12.982], [1.33, 1.905, 17.257], [8.138, 9.619, 13.246], [1.166, 1.906, 13.581], [9.593, 7.389, 16.454], [5.312, 4.37, 15.083], [3.132, 1.867, 20.969], [3.919, 10.409, 20.534], [4.498, 4.148, 13.377], [9.959, 3.996, 13.667], [9.39, 4.761, 16.022], [3.304, 7.033, 14.656], [8.459, 8.445, 17.97], [6.81, 10.322, 18.491]]}, "run_times": ["melt and quench of 2 cells with the learned potential PET-MAD, 64 runs (170 atoms): 2,502 to 6,261 s each on 4 vCPUs (AMD EPYC, Intel Xeon).", "r²SCAN relaxation, 128 runs (170 atoms): 121 to 1,230 s each on 16 vCPUs (AMD EPYC, Intel Xeon).", "HSE06 single point, 4 runs (170 atoms): 420 to 879 s each on 16 vCPUs (AMD EPYC)."]}